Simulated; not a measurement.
{"formula": "Hf2CoGa3", "space_group": "Cm", "property": "magnetic ground state among collinear orders", "method": {"name": "r²SCAN", "program": "dft", "known_error": "On metals of V to Ni other than oxides and halides in our tests, it told rightly whether a magnet has a net moment or is an antiferromagnet in 82 of 96, made strong magnets' net moments 14% too large on average, and gave moments to 13 of 22 that have no magnetic order. Its competing phases and elements may have used any of our builds. Put on one zero, their energies agreed within 0.13 meV per atom in nine of ten, but about one magnetic run in fifty ended in another state."}, "notes": ["The moments are spins alone, and a site's is that within a sphere whose radius is about 0.4 of its atom's shortest bond.", "The values with spin–orbit coupling rest on a further run, with no atom moved and the spins started along c. All the others leave it out.", "r²SCAN puts the magnetic metals Cr, Fe and Co too low in energy beside many of their compounds, so one that has been made can seem unstable, most of all where that element is among its competing phases.", "Plain r²SCAN's moments in the antiferromagnetic metals that we tested were about right where the measured ones are large, but 1 to 2 μB too high where those are about 2 μB or less. Plain r²SCAN also gives moments, small or large, to many metals that have no magnetic order."], "caution": "Some of these results are doubtful; see the notes after them.", "structure": {"cell": {"a": 9.671, "b": 4.143, "c": 6.385, "beta": 130.74}, "sites": [["Hf", "2a", 0, 0, 0], ["Hf", "2a", 0.0829, 0, 0.5843], ["Co", "2a", 0.3718, 0, 0.5937], ["Ga", "2a", 0.3758, 0, 0.1893], ["Ga", "2a", 0.6902, 0, 0.9648], ["Ga", "2a", 0.7144, 0, 0.4236]], "relaxed_in": "r²SCAN", "starting_structure": "a calculated one from the Materials Project"}, "values": {"magnetic_order": "antiferromagnetic", "kind_of_order_is_decided_in_this_method": true, "net_moment_μB_per_formula_unit": 0.0, "site_moments_μB": {"Co": [1.11, -1.11]}, "with_spin_orbit": {"sizes_of_spin_moments_μB": {"Co": 1.1}}, "without_it_on_the_same_k_points": {"sizes_of_spin_moments_μB": {"Co": 1.11}}, "list_of_orders": [{"order": "the ground state's order (spins opposed in half of the Co–Co pairs at 4.12 Å, 3/4 at 5.25 Å, 1/4 at 5.31 Å and half at 7.30 Å)", "energy_meV_per_magnetic_atom": -26}, {"order": "spins opposed in none of the Co–Co pairs at 4.12 Å, all at 5.25 Å, none at 5.31 Å and all at 7.30 Å", "energy_meV_per_magnetic_atom": -21}, {"order": "spins opposed in all of the Co–Co pairs at 4.12 Å, half at 5.25 Å, half at 5.31 Å and all at 7.30 Å", "energy_meV_per_magnetic_atom": -19.4}, {"order": "spins opposed in all of the Co–Co pairs at 4.12 Å, half at 5.25 Å, half at 5.31 Å and none at 7.30 Å", "energy_meV_per_magnetic_atom": -17.0}, {"order": "parallel spins (0.7 μB on Co)", "energy_meV_per_magnetic_atom": 0}]}, "ground_state": {"method": "r²SCAN", "program": "dft", "energy_above_hull_meV_per_atom": 59}, "notes_on_the_results": {"notes": ["By their coarse meshes of k-points, the list's energies can be several meV off.", "Learned potentials relaxed some other structures of this formula and put them higher, and DFT didn't calculate them, so one may still be lower.", "Spins are opposed in half of the Co–Co pairs at 4.14 Å and in 3/4 at 5.26 Å.", "This is the lowest state found from nine collinear starts. The list's distances and energies, per Co, are from rougher runs with fewer k-points, on the structure relaxed from parallel spins. With the two compared states relaxed and with the full k-points, this state lies 33 meV per Co below parallel spins. The list leaves out further states, from +0.7 up.", "In its magnetic order, a distortion shifts atoms by up to 0.02 Å, which is averaged out in the structure that is given."]}}